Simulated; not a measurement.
{"formula": "C3H11Br3InNSi", "space_group": "P2_1/c", "property": "spin–orbit splittings at the band edges", "method": {"name": "r²SCAN with spin–orbit coupling", "program": "dft", "known_error": "In our tests on 11 semiconductors with no atom heavier than tellurium, r²SCAN's split-off energies were typically 5% under the measured ones (in Carrier and Wei, arXiv:cond-mat/0403409), while its gaps are usually too narrow, and its spin splittings have had only one test against measurement (Sakano et al., arXiv:1205.3005)."}, "notes": ["The bands, and so the gap, were made self-consistent with spin–orbit coupling, with no atom moved.", "The crystal has an inversion, which with time reversal keeps every level twofold, so no band's spins are split.", "The remaining notes are on the crystal's structure and ground state.", "In a crystal of molecules, the gap in r²SCAN+rVV10 was typically 35 to 45% narrower than by G₀W₀ in our tests."], "structure": {"cell": {"a": 9.003, "b": 10.311, "c": 12.691, "beta": 106.68}, "sites": [["N", "4e", 0.1628, 0.244, 0.218], ["H", "4e", 0.0945, 0.2388, 0.138], ["H", "4e", 0.1641, 0.1513, 0.2478], ["H", "4e", 0.2624, 0.0537, 0.5691], ["H", "4e", 0.3046, -0.024, 0.6985], ["H", "4e", 0.3411, 0.1601, 0.0522], ["H", "4e", 0.4087, 0.063, 0.1704], ["H", "4e", 0.4573, 0.1275, 0.9094], ["H", "4e", 0.3979, 0.7134, 0.6303], ["H", "4e", 0.4564, 0.0216, 0.6438], ["H", "4e", 0.4572, 0.2006, 0.4084], ["H", "4e", 0.4639, 0.673, 0.3667], ["In", "4e", 0.023, 0.149, 0.8049], ["Si", "4e", 0.3601, 0.2118, 0.7188], ["C", "4e", 0.3435, 0.0509, 0.6517], ["C", "4e", 0.4171, 0.1592, 0.1364], ["C", "4e", 0.4788, 0.2128, 0.865], ["Br", "4e", 0.0232, 0.6858, 0.0632], ["Br", "4e", 0.165, 0.5476, 0.3969], ["Br", "4e", 0.2268, 0.5807, 0.8316]], "relaxed_in": "r²SCAN+rVV10", "starting_structure": "a calculated one from the Materials Project"}, "values": {"r²SCAN_gap_without_the_coupling_eV": 3.96, "r²SCAN_gap_with_the_coupling_eV": 3.88, "valence_top_at": "Γ", "conduction_bottom_at": "Γ", "valence_spin_splitting_meV": 0, "valence_spin_splitting_coefficient_α_eV_Å": 0, "conduction_spin_splitting_meV": 0, "conduction_spin_splitting_coefficient_α_eV_Å": 0}, "ground_state": {"method": "r²SCAN+rVV10", "program": "dft", "energy_above_hull_meV_per_atom": 51, "magnetic_order": "none"}, "notes_on_the_results": {"notes": ["Without the coupling, neither edge is a threefold level that lies clear of the other bands, so no split-off energy is given."]}, "run_times": {"this_property": ["r²SCAN single point, 2 runs (80 atoms): 16 s (12 k-points) and 20 s (36 k-points) on 16 vCPUs (Intel Xeon).", "r²SCAN single point with band energies, 2 runs (80 atoms, 12 k-points): 16 s (bands at 11 k-points) and 32 s (bands at 38 k-points) on 16 vCPUs.", "r²SCAN+SOC single point with band energies (80 atoms, 12 k-points, with a search for the band edges over many further k-points): 2.3 min on 16 vCPUs (Intel Xeon).", "Together these used 60 vCPU-minutes."]}}